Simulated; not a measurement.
{"formula": "Zr3MnAl3Si2", "space_group": "P-62m", "property": "magnetic ground state among collinear orders", "method": {"name": "r²SCAN", "program": "dft", "known_error": "On metals of V to Ni other than oxides and halides in our tests, it told rightly whether a magnet has a net moment or is an antiferromagnet in 82 of 96, made strong magnets' net moments 14% too large on average, and gave moments to 13 of 22 that have no magnetic order. Its competing phases and elements may have used any of our builds. Put on one zero, their energies agreed within 0.13 meV per atom in nine of ten, but about one magnetic run in fifty ended in another state."}, "notes": ["The moments are spins alone, and a site's is that within a sphere whose radius is about 0.4 of its atom's shortest bond.", "Plain r²SCAN's moments in the antiferromagnetic metals that we tested were about right where the measured ones are large, but 1 to 2 μB too high where those are about 2 μB or less. Plain r²SCAN also gives moments, small or large, to many metals that have no magnetic order."], "caution": "Some of these results are doubtful; see the notes after them.", "values": {"magnetic_order": "antiferromagnetic", "kind_of_order_is_decided_in_this_method": true, "net_moment_μB_per_formula_unit": 0.0, "site_moments_μB": {"Zr": [0.13, -0.13], "Mn": [2.7, -2.7]}, "list_of_orders": [{"order": "the ground state's order (spins opposed in all of the Mn–Mn pairs at 3.98 Å and 2/3 at 6.62 Å)", "energy_meV_per_magnetic_atom": -52}, {"order": "parallel spins", "energy_meV_per_magnetic_atom": 0}, {"order": "spins opposed in all of the Mn–Mn pairs at 3.98 Å and none at 6.62 Å", "energy_meV_per_magnetic_atom": 9.4}, {"order": "spins opposed in none of the Mn–Mn pairs at 3.98 Å and 2/3 at 6.62 Å", "energy_meV_per_magnetic_atom": 18.8}]}, "structure": {"cell": {"a": 6.639, "c": 3.966}, "sites": [["Zr", "3f", 0.4191, 0, 0], ["Mn", "1a", 0, 0, 0], ["Al", "3g", 0.7601, 0, 0.5], ["Si", "2d", "1/3", "2/3", 0.5]], "relaxed_in": "r²SCAN", "starting_structure": "a calculated one from the Alexandria database"}, "ground_state": {"method": "r²SCAN", "program": "dft", "energy_above_hull_meV_per_atom": 98}, "notes_on_the_results": {"notes": ["By their coarse meshes of k-points, the list's energies can be several meV off.", "Spins are opposed in all of the Mn–Mn pairs at 3.97 Å. The spins form alternating (101) layers, 3.3 Å apart.", "This is the lowest state found from nine collinear starts. The list's distances and energies, per Mn, are from rougher runs with fewer k-points, on the structure relaxed from parallel spins. With the two compared states relaxed and with the full k-points, this state lies 49 meV per Mn below parallel spins. The list leaves out the state without moments, which lies at +323.", "By our own fit to the orders' energies, the couplings compete. So a non-collinear order, which this search leaves out, is likely to be lower.", "In its magnetic order, a distortion shifts atoms by up to 0.01 Å, which is averaged out in the structure that is given."]}}